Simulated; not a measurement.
{"formula": "KIn(TeO3)2", "space_group": "Pnma", "property": "relaxed structure and ground state", "method": {"name": "LAK", "program": "VASP 6.6.1", "in_general": "The crystal is relaxed with density functional theory in VASP, a plane-wave PAW code, using LAK, a meta-GGA functional, with spin. DFT starts from a learned potential's guess (PET-MAD or PET-OMat) where that lies near the starting structure, and from the starting structure too where the guess goes far. A few collinear magnetic orders are tried wherever a moment survives, and the relaxation keeps the starting symmetry unless such an order lowers it. All this is at 0 K, for perfectly ordered crystals, without zero-point energy, spin–orbit coupling, a Hubbard U or long-range dispersion forces. VASP gives the energies, forces and stresses, and our own optimiser moves the atoms and the cell, with the stress corrected for the finite cutoff."}, "structure": {"cell": {"a": 13.568, "b": 5.877, "c": 8.406}, "sites": [["K", "4c", 0.1256, 0.25, -0.0027], ["In", "4c", 0.4048, 0.25, 0.789], ["Te", "4c", 0.2, 0.25, 0.5094], ["Te", "4c", 0.4268, 0.25, 0.2149], ["O", "4c", 0.3365, 0.25, 0.5528], ["O", "4c", 0.4844, 0.25, 0.0122], ["O", "8d", 0.0029, 0.5091, 0.8054], ["O", "8d", 0.2046, 0.0047, 0.3665]], "relaxed_in": "LAK", "starting_structure": "a measured one from the Crystallography Open Database", "before_relaxation": {"space_group": "Pnma", "cell": {"a": 13.304, "b": 5.834, "c": 8.251}, "sites": [["K", "4c", 0.1306, 0.25, 0.005], ["In", "4c", 0.4074, 0.25, 0.7878], ["Te", "4c", 0.1974, 0.25, 0.5109], ["Te", "4c", 0.4248, 0.25, 0.214], ["O", "4c", 0.3361, 0.25, 0.5518], ["O", "4c", 0.4877, 0.25, 0.0118], ["O", "8d", 0.006, 0.5072, 0.8063], ["O", "8d", 0.2014, 0.0056, 0.3662]]}}, "values": {"volume_Å3_per_atom": 16.76, "density_g_per_cm3": 5.01, "formation_energy_eV_per_atom": -1.592, "band_gap_eV": 3.54, "least_direct_gap_eV": 3.54, "magnetic_order": "none"}, "measured": ["Measured at 298 K: a = 13.304 Å, b = 5.834 Å and c = 8.251 Å (Bae et al., Inorganic Chemistry, 2014; COD 4341255). The relaxed volume is 4.7% larger. In the measured cell, the relaxed fractional coordinates put every atom within 0.10 Å of its measured place."], "notes_on_the_results": {"notes": ["Relaxed KIn(TeO₃)₂: space group Pnma, 40 atoms in the primitive cell, 16.76 Å³ per atom, 5.01 g/cm³", "Neighbours: K has 10 O (8 at 2.77 to 3.02 and 2 at 3.59 Å) [1 more O at 3.95 Å]. In has 6 O (3 at 2.17, 1 at 2.19 and 2 at 2.21 Å) [InO₆ octahedron, angles 85 to 95°]. Te1 and Te2 have 3 O at 1.87 to 1.89 Å [TeO₃ trigonal pyramid]. O1 and O3 have 1 Te at 1.87 to 1.89 Å, 1 In at 2.17 to 2.19 Å (Te–O–In 126 to 134°) and 2 K at 2.77 to 3.02 Å. O2 has 1 Te at 1.88 Å and 1 In at 2.17 Å (Te–O–In 125°). O4 has 1 Te at 1.88 Å, 1 In at 2.21 Å (Te–O–In 133°) and 2 K at 2.96 and 3.59 Å. The shortest K–Te distance is 3.62 Å and K–In 3.84 Å.", "Formation energy: −1.592 eV per atom, from bcc K (space group Im-3m), tetragonal In (space group I4/mmm), trigonal Te (space group P3_121) and O₂ molecules.", "Magnetism: no moments survive from a start with parallel spins.", "Band gap (LAK): 3.54 eV, direct, at Γ."]}, "run_times": {"this_calculation": ["The learned potential PET-MAD, first guess at the structure, which DFT may not use (40 atoms): 16 s on 4 vCPUs (AMD EPYC).", "VASP, LAK single point (40 atoms, 8 k-points, spin-polarised, light settings): 31 min on 4 vCPUs (AMD EPYC).", "VASP, LAK single point (40 atoms, 36 k-points): 8.0 min on 16 vCPUs (AMD EPYC).", "The learned potential PET-OMat, finite-difference Hessian to precondition DFT's relaxation (40 atoms): 12 s on 4 vCPUs (AMD EPYC).", "VASP, LAK relaxation (40 atoms, 8 k-points, 5 steps): 13 min on 16 vCPUs (AMD EPYC).", "VASP, LAK single point with band energies (40 atoms, 18 k-points, bands at 87 k-points): 41 min on 16 vCPUs (AMD EPYC).", "Together these used 19 vCPU-hours."]}}